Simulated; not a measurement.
{"molecule": "BMe3(OMe2)", "what": "How (dimethyl ether)trimethylboron ionises, takes up an electron and breaks into ions, in the gas", "formula": "C5H15BO", "ligands": {"Me": "methyl", "OMe2": "dimethyl ether"}, "about": "Each species is calculated as one molecule in vacuum, in its lowest form found. Molecules are chosen to fill series, and some have never been made.", "series": ["The ions of MMe3(OMe2), in the gas", "The ions of B(OMe2)X3, in the gas", "The ions of BMe3L (L neutral), in the gas", "Ions by the loss of Me from MMe3(OMe2), in the gas", "Ions by the loss of X from B(OMe2)X3, in the gas", "Ions by the loss of Me from BMe3L (L neutral), in the gas", "Ions by the loss of OMe2 from MMe3(OMe2), in the gas", "Ions by the loss of OMe2 from B(OMe2)X3, in the gas", "Ions by the loss of L from BMe3L (L neutral), in the gas"], "method": {"program": "PySCF 2.15.1, with density fitting. Our own code converges most of its orbitals, by direct minimisation, moves the atoms, and does some of its sums in a faster order.", "structures": "Relaxed in ωB97X-D3(BJ) and def2-TZVP (def2-SVP on C and H past 12 atoms), with core potentials beyond Kr, and with diffuse s and p functions for an anion. Differences of its forces gave the harmonic vibrations. Hirshfeld's charges and spins rest on spherical, spin-restricted Hartree–Fock atoms in their ground configurations, with fractional fillings.", "search": "A neutral's shapes, conformers and spins were searched with the learned potential OrbMol-v2, and then with DFT. Each ion was relaxed in its likely spins, first in def2-SVP, from the neutral's structure, from forms that the potential proposed and, with up to 8 atoms, from stretched and bent ones. It's the lowest form that any start reached, even if its bonds changed. Other isomers weren't searched for, and may lie lower.", "energies": "Differences of single points on those structures, with all electrons and scalar relativity (X2C), in x2c-TZVPPall with diffuse s, p and d functions (on H, x2c-TZVPall with a diffuse s). Each electronic state is the lowest found in ωB97X-D3(BJ), and the other methods start from it. Open shells are unrestricted, and so is a singlet where that was found to lower it. The main method is ωB97M-V, whose VV10 term is added after convergence, and B2GP-PLYP is a double hybrid. Each species has the spin that is lowest in ωB97M-V, unless all three other functionals put another lower. PBE0, and r²SCAN more so, tend to spread a hole or an extra electron too widely, which makes such ions too stable. An anion counts only if it holds its electron, in ωB97M-V and at its own structure, since the energy of one that doesn't depends on the basis.", "CCSD(T)": "On BHandHLYP's determinant of the same state, in x2c-QZVPPall with diffuse s to f functions (on H, x2c-TZVPPall with diffuse s and p). The empty orbitals are cut to the natural ones with fillings over about 10⁻⁴, and MP2 adds the rest. The valence is correlated, with the outer core of groups 1 to 12 and the filled d shell of groups 13 and 14. It isn't extrapolated to a complete basis.", "shared_terms": "Every method's value includes the same spin–orbit shift, from two-component X2C with Boettger's screening, in a split-valence basis, with 30% exact and 70% non-collinear Slater exchange, whose spin part is scaled where a transition metal's spin would otherwise change. In tests that scaling itself lowered a state by up to 0.14 eV (2% of an ionisation energy), and which states had it isn't recorded. The shift can also miss much of a degenerate level's lowering, which matters most in small radicals of heavy metals. Adiabatic values and thresholds are for 0 K, with the same unscaled zero-point energies. Vertical ones have none. An affinity is positive where the anion lies below the neutral.", "neutrals_whose_search_was_refined_in_PBE0-D3(BJ)_in_dft": ["BMe3(OMe2)", "CH3", "BMe3", "Me2O"]}, "checks_against_measurements": ["On 58 measured vertical ionisation energies of main-group molecules (all closed-shell, and mostly halides, hydrides and organics), ωB97M-V is off by a mean of 0.14 eV (1.3%), which passes the limit of 3% that was set beforehand, as do its trends. It had no case like this one, so this counts as unchecked.", "On 34 measured adiabatic ionisation energies of main-group molecules (mostly small hydrides, halides and alkyls, and none of Ga, In, Sn or Zn), ωB97M-V is off by a mean of 0.16 eV (1.6%), which passes the limit of 3% that was set beforehand, as do its trends. It had no case like this one, so this counts as unchecked.", "On 16 measured thresholds of dissociative ionisation (of halomethanes, three hydrides and three carbonyls), ωB97M-V is off by a mean of 0.25 eV (2.1%), which passes the limit of 3% that was set beforehand, as do its trends. It had no case like this one, so this counts as unchecked.", "Vertical affinities and the other thresholds have no check of their own."], "check_of_the_search": "120 of these molecules, of up to 25 atoms, were drawn at random and calculated again from other starts, with twice the search. Of 63 main-group ones, 59 kept their ionisation energies and adiabatic affinity within 0.05 eV (about 0.5% of an ionisation energy), and in 1 a value changed by over 0.2 eV or only one search found the ion. Of 57 with a transition metal, 54 kept their ionisation energies and adiabatic affinity within 0.05 eV (about 0.5% of an ionisation energy), and in none a value changed by over 0.2 eV or only one search found the ion.", "check_in_a_second_code": "Psi4 1.11 repeated ωB97M-V's single points for 56 small molecules drawn at random, from its own first guess and with no search for the electronic state. Of 99 adiabatic ionisation energies and affinities, 88 agree within 0.02 eV (about 0.2% of an ionisation energy, or 1% of an affinity), and 9 differ by over 0.1 eV. In 8 of those Psi4's total energies are the higher, as they would be if it stopped in a higher state. The median difference is 0.3 meV. ", "ionisation": {"vertical_ionisation_energy": {"eV": {"ωB97M-V": 9.74, "PBE0-D3(BJ)": 9.44, "r²SCAN-D4": 9.2, "B2GP-PLYP-D3(BJ)": 9.74, "CCSD(T)": 9.9}, "agreement": "They agree on its sign, and span 0.70 eV (7% of ωB97M-V's).", "of_which_eV": {"spin–orbit": 0.0}}, "adiabatic_ionisation_energy": {"eV": {"ωB97M-V": 8.29, "PBE0-D3(BJ)": 8.16, "r²SCAN-D4": 8.05, "B2GP-PLYP-D3(BJ)": 8.22, "CCSD(T)": 8.35}, "agreement": "They agree on its sign, and span 0.30 eV (4% of ωB97M-V's).", "of_which_eV": {"zero-point": -0.04, "spin–orbit": 0.0}}, "the_ion's_relaxation_from_the_neutral's_structure_in_ωB97M-V_eV": -1.41, "the_orbital_that_is_emptied_in_ωB97M-V": {"percent_on": {"C 2p": 59, "B 2p": 15, "H 1s": 14, "O 2p": 7}, "rms_radius_Å": 1.8, "without_that_electron_it_is_a": "doublet"}}, "attachment": {"notes": ["At the neutral's structure, BMe3(OMe2)⁻ isn't bound in these calculations, so no vertical affinity is given.", "No form of BMe3(OMe2)⁻ was found that holds its electron and lies less than 1 eV above BMe3(OMe2), in ωB97X-D3(BJ) and without zero-point energy.", "With its dipole of 3.5 D in ωB97M-V, the neutral may hold an electron very weakly at its own structure, farther out than these bases reach."]}, "breaking": {"a_threshold_is": "The least energy that an electron has to bring, for two parts at rest in their lowest forms. An ion can appear later than that, since no barrier or rate of breaking is calculated, and attachment happens only at the molecule's resonances, which aren't calculated either. A negative threshold means that the step gives out energy. To break a bond into neutrals or an ion pair, an electron usually has to excite the molecule first, which can take several eV more than the energy given. Only the breaks that are listed were calculated, and another, such as one within a ligand or the loss of H2 or HX, may need less.", "breaks": [{"parts": [{"species": "BMe2(OMe2)", "name": "(dimethyl ether)dimethylboron", "spins": {"BMe2(OMe2)": "doublet", "BMe2(OMe2)⁺": "singlet", "BMe2(OMe2)⁻": "singlet"}, "in_ωB97M-V_eV": {"adiabatic ionisation energy": 4.05, "adiabatic electron affinity, to BMe2(OMe2)⁻ (as loosely held pieces)": -0.07}, "notes": ["BMe2(OMe2)⁻ has 1 stretched or broken B–O bond (4.35 Å). Without the long bond, its pieces are C2H6B (Hirshfeld charge -0.86) and C2H6O (Hirshfeld charge -0.14).", "In the search's def2-SVP, the lowest form with the neutral's bonds is a triplet 2.9 eV higher, which may not be a minimum.", "In ωB97M-V the form found of BMe2(OMe2)⁻ lies 1.69 eV above BMe(OMe)⁻ and C2H6, which were calculated separately, so it's at best metastable, and a loose complex of those would be lower."]}, {"species": "CH3", "name": "methyl radical", "spins": {"CH3": "doublet", "CH3⁺": "singlet", "CH3⁻": "singlet"}, "in_ωB97M-V_eV": {"adiabatic ionisation energy": 9.74, "adiabatic electron affinity": 0.05}}], "thresholds": [{"bond dissociation energy at 0 K": "BMe3(OMe2) → BMe2(OMe2) + CH3", "eV": {"ωB97M-V": 4.32, "PBE0-D3(BJ)": 4.05, "r²SCAN-D4": 3.83, "B2GP-PLYP-D3(BJ)": 4.13, "CCSD(T)": 4.21}, "agreement": "They agree on its sign, and span 0.49 eV (11% of ωB97M-V's).", "of_which_eV": {"zero-point": -0.25, "spin–orbit": 0.0}}, {"dissociative ionisation": "e⁻ + BMe3(OMe2) → BMe2(OMe2)⁺ + CH3 + 2 e⁻", "eV": {"ωB97M-V": 8.37, "PBE0-D3(BJ)": 8.32, "r²SCAN-D4": 8.19, "B2GP-PLYP-D3(BJ)": 8.25, "CCSD(T)": 8.42}, "agreement": "They agree on its sign, and span 0.23 eV (3% of ωB97M-V's).", "of_which_eV": {"zero-point": -0.18, "spin–orbit": 0.0}, "dissociation_energy_of_BMe3(OMe2)⁺_into_these_in_ωB97M-V_eV": 0.08}, {"dissociative ionisation": "e⁻ + BMe3(OMe2) → BMe2(OMe2) + CH3⁺ + 2 e⁻", "eV": {"ωB97M-V": 14.05, "PBE0-D3(BJ)": 14.04, "r²SCAN-D4": 13.98, "B2GP-PLYP-D3(BJ)": 13.91, "CCSD(T)": 14.02}, "agreement": "They agree on its sign, and span 0.14 eV (1% of ωB97M-V's).", "of_which_eV": {"zero-point": -0.21, "spin–orbit": 0.0}, "dissociation_energy_of_BMe3(OMe2)⁺_into_these_in_ωB97M-V_eV": 5.77}, {"dissociative attachment": "e⁻ + BMe3(OMe2) → BMe2(OMe2)⁻ (as loosely held pieces) + CH3", "eV": {"ωB97M-V": 4.39, "PBE0-D3(BJ)": 4.31, "r²SCAN-D4": 4.17, "B2GP-PLYP-D3(BJ)": 4.35, "CCSD(T)": 4.28}, "agreement": "They agree on its sign, and span 0.22 eV (5% of ωB97M-V's).", "of_which_eV": {"zero-point": -0.4, "spin–orbit": 0.0}}, {"dissociative attachment": "e⁻ + BMe3(OMe2) → BMe2(OMe2) + CH3⁻", "eV": {"ωB97M-V": 4.26, "PBE0-D3(BJ)": 4.12, "r²SCAN-D4": 3.96, "B2GP-PLYP-D3(BJ)": 4.18, "CCSD(T)": 4.16}, "agreement": "They agree on its sign, and span 0.30 eV (7% of ωB97M-V's).", "of_which_eV": {"zero-point": -0.28, "spin–orbit": 0.0}}, {"ion pair": "e⁻ + BMe3(OMe2) → BMe2(OMe2)⁺ + CH3⁻ + e⁻", "eV": {"ωB97M-V": 8.31, "PBE0-D3(BJ)": 8.39, "r²SCAN-D4": 8.32, "B2GP-PLYP-D3(BJ)": 8.3, "CCSD(T)": 8.36}, "agreement": "They agree on its sign, and span 0.09 eV (1% of ωB97M-V's).", "of_which_eV": {"zero-point": -0.21, "spin–orbit": 0.0}}]}, {"parts": [{"species": "BMe3", "name": "trimethylborane", "spins": {"BMe3": "singlet", "BMe3⁺": "doublet"}, "in_ωB97M-V_eV": {"adiabatic ionisation energy": 9.79}, "notes": ["No form of BMe3⁻ was found that holds its electron and lies less than 1 eV above BMe3, in ωB97X-D3(BJ) and without zero-point energy."]}, {"species": "Me2O", "name": "dimethyl ether", "spins": {"Me2O": "singlet", "Me2O⁺": "doublet"}, "in_ωB97M-V_eV": {"adiabatic ionisation energy": 9.73}, "notes": ["No form of Me2O⁻ was found that holds its electron and lies less than 1 eV above Me2O, in ωB97X-D3(BJ) and without zero-point energy."]}], "thresholds": [{"bond dissociation energy at 0 K": "BMe3(OMe2) → BMe3 + Me2O", "eV": {"ωB97M-V": 0.18, "PBE0-D3(BJ)": 0.13, "r²SCAN-D4": 0.15, "B2GP-PLYP-D3(BJ)": 0.15, "CCSD(T)": 0.23}, "agreement": "They agree on its sign, and span 0.10 eV (56% of ωB97M-V's).", "of_which_eV": {"zero-point": -0.13, "spin–orbit": 0.0}}, {"dissociative ionisation": "e⁻ + BMe3(OMe2) → BMe3⁺ + Me2O + 2 e⁻", "eV": {"ωB97M-V": 9.97, "PBE0-D3(BJ)": 9.73, "r²SCAN-D4": 9.62, "B2GP-PLYP-D3(BJ)": 9.96, "CCSD(T)": 10.19}, "agreement": "They agree on its sign, and span 0.57 eV (6% of ωB97M-V's).", "of_which_eV": {"zero-point": -0.22, "spin–orbit": 0.0}, "dissociation_energy_of_BMe3(OMe2)⁺_into_these_in_ωB97M-V_eV": 1.68}, {"dissociative ionisation": "e⁻ + BMe3(OMe2) → BMe3 + Me2O⁺ + 2 e⁻", "eV": {"ωB97M-V": 9.91, "PBE0-D3(BJ)": 9.71, "r²SCAN-D4": 9.61, "B2GP-PLYP-D3(BJ)": 9.98, "CCSD(T)": 10.15}, "agreement": "They agree on its sign, and span 0.54 eV (5% of ωB97M-V's).", "of_which_eV": {"zero-point": -0.23, "spin–orbit": 0.0}, "dissociation_energy_of_BMe3(OMe2)⁺_into_these_in_ωB97M-V_eV": 1.63}]}], "notes": ["In ωB97M-V the lowest dissociative ionisation here is e⁻ + BMe3(OMe2) → BMe2(OMe2)⁺ + CH3 + 2 e⁻, at 8.37 eV. It's the lowest in the other methods too.", "In ωB97M-V the lowest dissociative attachment here is e⁻ + BMe3(OMe2) → BMe2(OMe2) + CH3⁻, at 4.26 eV. It's the lowest in the other methods too."]}, "structures": [{"species": "BMe3(OMe2)", "spin": "singlet", "in_ωB97X-D3(BJ)": {"parts": [{"part": "B", "count": 1, "Hirshfeld_charge_e": 0.1}, {"part": "Me", "count": 3, "distances_Å": {"B–C": 1.604}, "Hirshfeld_charge_e": -0.13}, {"part": "OMe2", "count": 1, "distances_Å": {"B–O": 1.876}, "Hirshfeld_charge_e": 0.28}], "angles_degrees": {"C–B–C": [114, 117], "C–B–O": [101, 103]}, "zero_point_energy_eV": 5.394, "atoms_Å": "B 0.000 0.000 0.000; C -1.050 0.841 -0.874; H -1.965 0.286 -1.142; H -0.558 1.096 -1.830; H -1.349 1.802 -0.422; C 1.265 0.803 0.576; H 2.008 0.879 -0.237; H 1.769 0.280 1.407; H 1.058 1.839 0.893; C 0.335 -1.485 -0.510; H 0.793 -2.117 0.270; H -0.517 -2.034 -0.946; H 1.084 -1.398 -1.316; C -1.267 0.778 2.380; O -0.960 -0.356 1.572; C -2.085 -1.219 1.427; H -1.616 0.437 3.369; H -2.047 1.395 1.904; H -0.349 1.363 2.492; H -2.424 -1.547 2.423; H -2.908 -0.702 0.906; H -1.764 -2.086 0.841"}}, {"species": "BMe3(OMe2)⁺", "spin": "doublet", "⟨S²⟩_in_ωB97M-V": 0.75, "starts_relaxed": {"by the learned potential": 24, "by DFT": 3}, "in_ωB97X-D3(BJ)": {"parts": [{"part": "B", "count": 1, "Hirshfeld_charge_e": 0.2, "Hirshfeld_spin": 0.12}, {"part": "Me", "count": 1, "distances_Å": {"B–C": 2.146}, "Hirshfeld_charge_e": 0.23, "Hirshfeld_spin": 0.71}, {"part": "Me", "count": 2, "distances_Å": {"B–C": 1.573}, "Hirshfeld_charge_e": 0.01, "Hirshfeld_spin": 0.06}, {"part": "OMe2", "count": 1, "distances_Å": {"B–O": 1.513}, "Hirshfeld_charge_e": 0.57, "Hirshfeld_spin": 0.04}], "angles_degrees": {"C–B–C": [99, 124], "C–B–O": [99, 114, 115]}, "zero_point_energy_eV": 5.354, "atoms_Å": "B 0.000 0.000 0.000; C -1.082 1.209 -1.405; H -1.929 0.551 -1.621; H -0.301 1.278 -2.167; H -1.271 2.106 -0.808; C 1.190 0.980 0.312; H 1.905 0.969 -0.523; H 1.729 0.593 1.198; H 0.942 2.031 0.516; C 0.155 -1.306 -0.859; H 0.610 -2.088 -0.221; H -0.764 -1.728 -1.292; H 0.862 -1.129 -1.682; C -1.329 1.006 2.015; O -1.045 -0.092 1.091; C -2.084 -1.124 1.097; H -1.381 0.583 3.026; H -2.286 1.462 1.726; H -0.510 1.723 1.940; H -2.407 -1.252 2.137; H -2.918 -0.790 0.465; H -1.639 -2.048 0.721"}}], "run_times": ["ωB97X-D3(BJ) relaxations of a neutral species, with its vibrations, and its single points in four functionals and with spin–orbit coupling, and its ions at that structure, its Hartree–Fock orbitals and its dipole in small fields, in PySCF, 2 runs (18 to 22 atoms): 488 to 602 s each on 8 vCPUs (AMD EPYC).", "CCSD(T) in a quadruple-zeta basis, in PySCF, 8 runs (18 to 22 atoms): 271 to 8,878 s each on 16 vCPUs (AMD EPYC, Intel Xeon).", "search over the ions' shapes, conformers and spins, with the learned potential OrbMol-v2, 5 runs (4 to 22 atoms): 24 to 117 s each on 4 vCPUs (AMD EPYC).", "ωB97X-D3(BJ) relaxations of a cation, with its vibrations, and its single points in four functionals and with spin–orbit coupling, in PySCF, 2 runs (18 to 22 atoms): 286 to 1,058 s each on 8 vCPUs (AMD EPYC, Intel Xeon).", "ωB97X-D3(BJ) relaxations of an anion, in PySCF (22 atoms): 502 s on 8 vCPUs (AMD EPYC).", "search over shapes, conformers and spins, with the learned potential OrbMol-v2 (18 atoms): 54 s on 4 vCPUs (AMD EPYC).", "ωB97X-D3(BJ) relaxations of an anion, with its vibrations, and its single points in four functionals and with spin–orbit coupling, in PySCF (18 atoms): 772 s on 8 vCPUs (AMD EPYC).", "ωB97X-D3(BJ) relaxations of a neutral species, with its vibrations, and its single points in four functionals and with spin–orbit coupling, and its ions at that structure, its Hartree–Fock orbitals and its dipole in small fields, in PySCF, 3 runs (4 to 13 atoms): 35 to 240 s each on 4 vCPUs (AMD EPYC).", "CCSD(T) in a quadruple-zeta basis, in PySCF, 5 runs (4 to 9 atoms): 9 to 179 s each on 4 vCPUs (AMD EPYC).", "ωB97X-D3(BJ) relaxations of a cation, with its vibrations, and its single points in four functionals and with spin–orbit coupling, in PySCF, 3 runs (4 to 13 atoms): 17 to 470 s each on 4 vCPUs (AMD EPYC).", "ωB97X-D3(BJ) relaxations of an anion, with its vibrations, and its single points in four functionals and with spin–orbit coupling, in PySCF (4 atoms): 29 s on 4 vCPUs (AMD EPYC).", "CCSD(T) in a quadruple-zeta basis, in PySCF, 2 runs (13 atoms): 133 to 163 s each on 8 vCPUs (AMD EPYC).", "ωB97X-D3(BJ) relaxations of an anion, in PySCF, 2 runs (9 to 13 atoms): 27 to 143 s each on 4 vCPUs (AMD EPYC)."]}